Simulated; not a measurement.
{"formula": "YZn17Al", "space_group": "R3m", "property": "plasma frequency and Fermi velocity", "method": {"name": "r²SCAN", "program": "The DFT code and BoltzTraP2 26.3.1", "known_error": "In our tests on 28 metals, its plasma frequencies missed the measured ones by 13% in the median and were mostly too high, most of all in the magnets Fe and FeSn, at 1.7 and 2.6 times the measured."}, "notes": ["BoltzTraP2 interpolated the bands from 1572 irreducible k-points. The sums over the Fermi surface are at 300 K, without spin–orbit coupling. The plasma frequency is Drude's, unscreened. All electrons are taken to have one mean free path λ, which isn't calculated. Correlations that make electrons heavier are left out."], "structure": {"cell": {"a": 8.733, "c": 13.274}, "sites": [["Y", "3a", 0, 0, 0.0003], ["Zn", "3a", 0, 0, 0.2391], ["Zn", "3a", 0, 0, 0.4347], ["Zn", "9b", 0.1636, 0.8364, 0.1594], ["Zn", "9b", 0.166, 0.834, 0.8325], ["Zn", "9b", 0.1669, 0.8331, 0.5137], ["Zn", "18c", 0.005, 0.3561, 0.0012], ["Al", "3a", 0, 0, 0.7514]], "relaxed_in": "r²SCAN", "starting_structure": "a calculated one from the Alexandria database"}, "values": {"plasma_frequency_eV": 4.6, "rms_fermi_velocity_1e5_m_per_s": 7.73, "resistivity_times_mean_free_path_1e-16_ohm_m2": 19.4, "lowest_plasma_frequency_eV": 4.55, "highest_plasma_frequency_eV": 4.7, "resistivity_times_mean_free_path_along_best_axis_1e-16_ohm_m2": 19.4, "resistivity_times_mean_free_path_along_worst_axis_1e-16_ohm_m2": 19.4}, "ground_state": {"method": "r²SCAN", "program": "dft", "energy_above_hull_meV_per_atom": 38, "magnetic_order": "none"}, "notes_on_the_results": {"notes": ["The plasma frequency is 4.55 eV in the ab plane and 4.70 along c, with a root mean square of 4.60. On their own k-mesh, these sums have 0.21 states per eV and atom at the Fermi level."]}, "run_times": {"this_property": ["r²SCAN single point with band energies, 9 runs (19 atoms, 175 k-points): from 35 s (bands at 44 k-points) to 7.7 min (bands at 1,572 k-points) on 16 vCPUs, summing to 19 min.", "BoltzTraP2, band interpolation and Boltzmann transport, 5 runs (19 atoms): from 6 s (5 bands, 44 irreducible k-points) to 21 s (7 bands, 1,572 irreducible k-points) on 4 vCPUs (Intel Xeon), summing to 58 s.", "Together these used 5.2 vCPU-hours."]}}